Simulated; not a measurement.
{"formula": "Mg2Ni3Ge", "space_group": "R-3m", "property": "plasma frequency and Fermi velocity", "method": {"name": "r²SCAN", "program": "The DFT code and BoltzTraP2 26.3.1", "known_error": "In our tests on 28 metals, its plasma frequencies missed the measured ones by 13% in the median and were mostly too high, most of all in the magnets Fe and FeSn, at 1.7 and 2.6 times the measured."}, "notes": ["BoltzTraP2 interpolated the bands from 264 irreducible k-points. The sums over the Fermi surface are at 300 K, without spin–orbit coupling. The plasma frequency is Drude's, unscreened. All electrons are taken to have one mean free path λ, which isn't calculated. Correlations that make electrons heavier are left out."], "values": {"plasma_frequency_eV": 3.88, "rms_fermi_velocity_1e5_m_per_s": 4.54, "resistivity_times_mean_free_path_1e-16_ohm_m2": 16.2, "lowest_plasma_frequency_eV": 2.88, "highest_plasma_frequency_eV": 5.36, "resistivity_times_mean_free_path_along_best_axis_1e-16_ohm_m2": 9.41, "resistivity_times_mean_free_path_along_worst_axis_1e-16_ohm_m2": 25.4}, "structure": {"cell": {"a": 4.985, "c": 11.24}, "sites": [["Mg", "6c", 0, 0, 0.3754], ["Ni", "9d", 0.5, 0, 0.5], ["Ge", "3a", 0, 0, 0]], "relaxed_in": "r²SCAN", "starting_structure": "a calculated one, made by putting other elements into a structure from the Materials Project or the Crystallography Open Database and relaxing it with the learned potential PET-OMat"}, "ground_state": {"method": "r²SCAN", "program": "dft", "energy_above_hull_meV_per_atom": 0, "magnetic_order": "none"}, "notes_on_the_results": {"notes": ["The plasma frequency is 2.88 eV in the ab plane and 5.36 along c, with a root mean square of 3.88. On their own k-mesh, these sums have 0.38 states per eV and atom at the Fermi level.", "The resistivity times λ is 25.4 × 10⁻¹⁶ Ω m² in the ab plane and 9.41 along c, with a harmonic mean of 16.2."]}, "run_times": {"this_property": ["r²SCAN single point with band energies, 3 runs (6 atoms, 676 k-points): from 15 s (bands at 116 k-points) to 23 s (bands at 264 k-points) on 4 vCPUs (AMD EPYC), summing to 56 s.", "BoltzTraP2, band interpolation and Boltzmann transport, 2 runs (6 atoms, 4 bands): 6 s (116 irreducible k-points) and 6 s (264 irreducible k-points) on 4 vCPUs (Intel Xeon).", "Together these used 4.5 vCPU-minutes."]}}